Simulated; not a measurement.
{"formula": "Ag3SeF8", "space_group": "C222", "property": "plasma frequency and Fermi velocity", "method": {"name": "r²SCAN", "program": "The DFT code and BoltzTraP2 26.3.1", "known_error": "In our tests on 28 metals, its plasma frequencies missed the measured ones by 13% in the median and were mostly too high, most of all in the magnets Fe and FeSn, at 1.7 and 2.6 times the measured."}, "notes": ["BoltzTraP2 interpolated the bands from 639 irreducible k-points. The sums over the Fermi surface are at 300 K, without spin–orbit coupling. The plasma frequency is Drude's, unscreened. All electrons are taken to have one mean free path λ, which isn't calculated. Correlations that make electrons heavier are left out.", "These are the figures of the magnetic order that is given, and can change much with that order.", "The remaining notes are on the crystal's structure and ground state.", "Without a U, r²SCAN can turn an insulating oxide or halide with moments into a metal.", "r²SCAN can give a metal moments that are too large, or that the real one lacks, and can choose the wrong order."], "caution": "Some of these results are doubtful; see the notes after them.", "values": {"plasma_frequency_eV": 0.45, "rms_fermi_velocity_1e5_m_per_s": 0.48, "resistivity_times_mean_free_path_1e-16_ohm_m2": 175, "lowest_plasma_frequency_eV": 0.14, "highest_plasma_frequency_eV": 0.72, "resistivity_times_mean_free_path_along_best_axis_1e-16_ohm_m2": 75.4, "resistivity_times_mean_free_path_along_worst_axis_1e-16_ohm_m2": null}, "structure": {"cell": {"a": 5.577, "b": 10.938, "c": 6.91}, "sites": [["Ag", "2a", 0, 0, 0], ["Ag", "4k", 0.25, 0.25, 0.7607], ["Se", "2d", 0, 0, 0.5], ["F", "4g", 0, 0.1954, 0], ["F", "4h", 0, 0.1817, 0.5], ["F", "8l", 0.2373, 0.0118, 0.7028]], "relaxed_in": "r²SCAN", "starting_structure": "a calculated one from the Alexandria database"}, "ground_state": {"method": "r²SCAN", "program": "dft", "energy_above_hull_meV_per_atom": 112, "magnetic_order": "antiferromagnetic", "kind_of_order_is_decided_in_this_method": false}, "notes_on_the_results": {"notes": ["The plasma frequency is 0.72 eV along a, 0.23 along b and 0.14 along c, with a root mean square of 0.45. On their own k-mesh, these sums have 0.58 states per eV and atom at the Fermi level.", "The resistivity times λ is 75.4 × 10⁻¹⁶ Ω m² along a, 303 along b and 1800 along c, with a harmonic mean of 175. A product of over 999 isn't given as a value, since it is only rough, and the k-mesh's noise can make it far too low.", "A plasma frequency under 0.2 eV may be mostly the k-mesh's noise.", "The remaining notes are on the crystal's structure and ground state.", "The magnetic order is undecided, since the lowest states are too close to rank with confidence.", "The ground state's Fermi level lies about 0.2 eV below a gap of about 2.8 eV, with 2 holes between them for every 24 atoms."]}, "run_times": {"this_property": ["r²SCAN single point with band energies, 8 runs (24 atoms, 240 k-points, spin-polarised): from 79 s (bands at 50 k-points) to 4.8 min (bands at 320 k-points) on 16 vCPUs (AMD EPYC), summing to 24 min.", "BoltzTraP2, band interpolation and Boltzmann transport, 4 runs (24 atoms, 6 bands): from 3 s (310 irreducible k-points) to 4 s (639 irreducible k-points) on 4 vCPUs, summing to 15 s.", "Together these used 6.3 vCPU-hours."]}}